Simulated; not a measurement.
{"what": "Modifying a surface, as before an etch: O replaced by 2 F, on a rearranged form of bare monoclinic ZrO₂(001)", "coverage": "9 exchanges in the cell, which is 8.4 per nm², or 9/4 for each (1×1) cell of the unreconstructed face", "series": "The coverage changes, through 1, 3, 6, 9 and 12 in the cell.", "method": "Plane-wave PAW DFT in our DFT code, with a smooth cutoff centred on 570 eV, a Γ-centred 2×2 mesh, a dipole correction, and Gaussian smearing of 0.02 eV, extrapolated to zero. Slabs and gases were relaxed in r²SCAN+rVV10. RPBE, rev-vdW-DF2 and HSE06 are single points on the r²SCAN+rVV10 structures and lattice, and of those only rev-vdW-DF2 has dispersion. The cell keeps the untreated lattice, so a modified layer can be strained. Energies have no zero-point, thermal or spin–orbit terms, and none is a barrier. Each slab's energy had a search for lower electronic states, spin-polarised ones included (a lighter one in HSE06). Each gas is the lowest of a few shapes, in each functional's own lowest spin, which needn't be the measured ground state.", "starting_surface": "Zr₃₂O₆₄, over 107.3 Å². The slab was cut from the bulk crystal, with 4 trilayers, of which the lowest is held. Its back is bare and relaxed. All that, and any count in its name, describes the surface as it was first made. A further search with nothing added, on learned potentials and then in DFT, found a rearranged form, which is the start here. Its energy against the first, in eV a cell, is -0.31 in r²SCAN+rVV10, -0.10 in RPBE and -0.19 in rev-vdW-DF2. Back bonds broken: 2 Zr–O. New ones: 2 Zr–O. A real surface needn't have this form.", "search": "Basin hopping with short anneals, on the learned potentials PET-MAD-XS and PET-MAD-S (1.6), which have no spin, tried 14,828 structures, with the added atoms on the surface, in its bonds and beneath it. From the lowest, 200 more were tried on another learned potential. The lowest from a search that began on the surface as it was first made was a start and a candidate too. The lowest structures on like materials and at a neighbouring coverage (after a further search) were also tried here, first on a learned potential. The surface's own atoms could move, but none was added or lost beyond the exchange, which fixes only the net composition. A structure didn't count if a molecule had come off, if two like added atoms had bonded, if one lay among the held atoms, or if it stood over 6 Å above the starting top. DFT calculated 21 of them and relaxed 13, with PET-MAD-S choosing the optimiser's steps. The lowest in this cell needn't be the real surface's form, nor one that it can reach.", "known_errors": "This surface's values haven't been checked against measurements. On elemental metals, r²SCAN+rVV10 overbound 14 measured adatoms by a mean 12% of their bonds (0.41 eV), and RPBE erred by 5%. Against nine measured enthalpies of reactions among main-group gases, the bare electronic energies were off by a mean 2% (0.16 eV) in r²SCAN+rVV10, 8% in RPBE, 5% in rev-vdW-DF2 and 2% in HSE06. Against four of tungsten's fluorides, which also lack spin–orbit coupling, r²SCAN+rVV10 overbound by a mean 7% (0.9 eV). Removal energies haven't been checked against measurements, and aren't etch rates. They can jump by several eV between coverages, with how well the hole heals. Of about 1,600 whose remaining atoms another calculation also reached, a fifth were over 10% lower with the rest in its lowest known form. RPBE's removal energies can be far below the others'. In one test each on Si, TiN and HfO₂, relaxing the slabs in RPBE at its own volume raised them by 1, 5 and 19% (up to 0.65 eV), which closed under a fifth of that difference. A second search, twice as hard and from another seed, ended over 0.05 eV a cell above or below the first in 3 of 78 plain overlayers, and in 33 of 76 rebuilt layers. Those 33 differed by a median 3% of the mean reaction energy (0.04 eV), and four by over 10%. On the same structures and one k-point, VASP differed from our DFT code by a mean 0.7% in both 173 reaction energies (0.01 eV) and 100 removal energies (0.03 eV). Lower structures can still have been missed. A rebuilt layer's shift of levels depends on the structure that its search ended in, which all the methods share. In 76 such layers a second search moved it by a mean 22% (0.24 eV) in r²SCAN+rVV10, and by up to 2 eV, with a change of sign. It moved 78 plain overlayers' shifts by a mean 4%, and seven of those by 0.05 to 0.5 eV.", "lowest_structure_in_r²SCAN+rVV10": "Back bonds broken in the cell, besides those of the atoms that were exchanged: 1. Added atoms that lie beneath a neighbour: 2.", "reaction_energies_eV (negative is downhill)": [{"reaction": "O(surface) + 2 HF(g) → 2 F(surface) + H₂O(g)", "mean_from_the_starting_surface": {"r²SCAN+rVV10": -2.13, "RPBE": -1.45, "rev-vdW-DF2": -1.85, "HSE06": -1.82}, "methods_on_its_sign": "they agree", "mean_from_6_to_9_in_the_cell": {"r²SCAN+rVV10": -1.51, "RPBE": -0.89, "rev-vdW-DF2": -1.26, "HSE06": -1.18}}, {"reaction": "O(surface) + F₂(g) → 2 F(surface) + 1/2 O₂(g)", "mean_from_the_starting_surface": {"r²SCAN+rVV10": -5.27, "RPBE": -4.49, "rev-vdW-DF2": -4.85, "HSE06": -5.01}, "methods_on_its_sign": "they agree"}], "taking_off_an_atom": {"about": "The energy to take one atom of the surface into the gas, alone or with ligands from within 5 Å. PET-MAD-S ranked up to 12 unlike atoms that have enough within that reach, mostly with only their own and the nearest others, and DFT relaxed what the easiest of those left behind. That had no further search, so each value is an upper bound on its reaction's energy in this cell. A lone atom was taken from a modified site. Bonds and moves are net changes, since a like atom can drop into the hole. Only these products were tried.", "from_this_surface": [{"leaves_as": "ZrF₄(g)", "its_unpaired_electrons_in_r²SCAN+rVV10": 0, "energy_eV": {"r²SCAN+rVV10": 3.63, "RPBE": 0.37, "rev-vdW-DF2": 2.71, "HSE06": 2.08}, "methods_on_the_sign": "they agree", "bonds_cut": {"Zr–O": 1, "Zr–F": 6}, "its_ligands": "It had 4 of its 4 ligands already.", "atoms_tried": 9, "largest_move_of_the_rest_Å": 0.79}]}, "the_modified_layer": {"about": "All in r²SCAN+rVV10, as means over each group. For the surface's own atoms, two numbers are the values before and after the modification. Bonds are judged by distance. A back bond joins two of the starting surface's atoms, other than H and terminal groups, and counts as broken once it's 25% longer or another atom has gone into it. ICOHP (more negative for a stronger covalent bond, and not a bond energy) and the bond order ICOBI come from our DFT code's own, still provisional projection, and compare only between bonds of the same elements. Bader's charges are left out where their basins are in doubt. Löwdin's depend on the projection, and show only trends.", "added_atoms": [{"atoms": "12 F, bonded to 2 Zr", "height_over_those_Å": 0.9, "Bader_charge_e": -0.74, "Löwdin_charge_e": -0.44, "F–Zr": {"length_Å": 2.098, "range_Å": [2.04, 2.18], "ICOHP_eV": -3.92, "ICOBI": 0.42}}, {"atoms": "4 F, bonded to 1 Zr", "height_over_those_Å": 1.66, "Bader_charge_e": -0.65, "Löwdin_charge_e": -0.39, "F–Zr": {"length_Å": 1.889, "ICOHP_eV": -7.07, "ICOBI": 0.92}}, {"atoms": "2 F, bonded to 3 Zr, with at least one of those over 0.6 Å above it", "height_over_those_Å": 0.35, "Bader_charge_e": -0.79, "Löwdin_charge_e": -0.49, "F–Zr": {"length_Å": 2.297, "range_Å": [2.13, 2.56], "ICOHP_eV": -2.42, "ICOBI": 0.25}}], "lowest_and_highest_added_atom_over_the_starting_top_Å": [-1.63, 1.0], "mean_distance_to_the_nearest_like_added_atom_Å": {"F": 2.54}, "the_surface's_atoms": [{"atoms": "2 Zr, bonded to 1 F of the added atoms", "rise_Å": -0.01, "Bader_charge_e": [2.67, 2.69], "change_of_Löwdin_charge_e": 0.02, "back_bonds_an_atom": {"before": 7.0, "kept": 6.5, "lost_in_the_exchange": 0.5}, "kept_back_bonds": {"to": "O", "length_Å": [2.179, 2.159], "ICOHP_eV": [-4.02, -4.12], "ICOBI": [0.517, 0.529]}}, {"atoms": "2 Zr, bonded to 3 F of the added atoms", "rise_Å": -0.16, "Bader_charge_e": [2.62, 2.77], "change_of_Löwdin_charge_e": 0.18, "back_bonds_an_atom": {"before": 6.0, "kept": 4.0, "lost_in_the_exchange": 2.0}, "kept_back_bonds": {"to": "O", "length_Å": [2.209, 2.13], "ICOHP_eV": [-3.58, -4.25], "ICOBI": [0.456, 0.553]}}, {"atoms": "5 Zr, bonded to 4 F of the added atoms", "rise_Å": 0.09, "Bader_charge_e": [2.61, 2.78], "change_of_Löwdin_charge_e": 0.19, "back_bonds_an_atom": {"before": 5.4, "kept": 3.2, "lost_in_the_exchange": 2.2}, "kept_back_bonds": {"to": "O", "length_Å": [2.177, 2.19], "ICOHP_eV": [-3.84, -3.83], "ICOBI": [0.498, 0.501]}}, {"atoms": "1 Zr, bonded to 6 F of the added atoms", "rise_Å": 0.34, "Bader_charge_e": [2.61, 2.85], "change_of_Löwdin_charge_e": 0.25, "back_bonds_an_atom": {"before": 5.0, "kept": 1.0, "broken": 1.0, "lost_in_the_exchange": 3.0}, "kept_back_bonds": {"to": "O", "length_Å": [2.201, 2.253], "ICOHP_eV": [-3.5, -3.24], "ICOBI": [0.446, 0.409]}}], "broken_back_bonds_in_the_cell": 1}, "levels_eV": {"about": "The edges are the highest filled and lowest empty levels on the mesh, from the vacuum over the top face. The whole slab's are often states of its untreated back, so the upper half's take only levels with a third or more of their weight above about the starting slab's middle, and can jump by 1 eV or more as a level crosses that share. They are a thin slab's, which may be surface states, and aren't the bulk's ionisation energy or electron affinity.", "edges": {"r²SCAN+rVV10": {"before": {"whole_slab": [-7.68, -3.7], "upper_half": [-8.02, -3.51]}, "after": {"whole_slab": [-9.06, -5.07], "upper_half": [-9.61, -4.92]}}, "HSE06": {"before": {"whole_slab": [-8.43, -3.37], "upper_half": [-8.76, -3.16]}, "after": {"whole_slab": [-9.9, -4.83], "upper_half": [-10.49, -4.65]}}}, "rise_of_the_vacuum_level_over_the_held_atoms'_potential": {"r²SCAN+rVV10": 1.37, "RPBE": 1.34, "rev-vdW-DF2": 1.29, "HSE06": 1.46}}, "other_structures": {"others_that_r²SCAN+rVV10_relaxed_to_within_0.01_to_0.2_eV_a_cell": 2}, "structure": {"about": "Relaxed in r²SCAN+rVV10, in Cartesian Å, and without its 52 deepest atoms.", "cell": [[10.255, 0.0, 0.0], [0.0, 10.464, 0.0], [0.0, 0.0, 29.0]], "added": ["F 4.92 5.85 13.08", "F 4.56 0.71 12.98", "F 9.79 0.84 12.96", "F 9.73 6.01 12.95", "F 2.73 3.88 12.23", "F 7.97 9.16 12.18", "F 7.82 3.93 12.15", "F 2.81 9.03 12.13", "F 5.20 3.40 12.01", "F 7.41 6.62 12.00", "F 2.27 1.29 11.96", "F 7.44 1.34 11.95", "F 2.57 6.41 11.84", "F 0.29 4.06 11.50", "F 5.52 9.36 11.49", "F 0.39 9.33 11.43", "F 4.98 7.06 10.57", "F 6.05 4.96 10.45"], "others": ["Zr 4.20 5.14 11.49", "Zr 9.12 0.29 11.28", "Zr 9.03 5.47 11.28", "Zr 3.92 0.23 11.27", "Zr 6.96 8.13 10.71", "Zr 1.73 2.83 10.67", "Zr 6.77 2.83 10.67", "Zr 1.79 7.96 10.66", "O 0.09 6.78 10.38", "O 0.08 1.61 10.34", "O 5.18 1.51 10.30", "O 3.33 3.96 9.78", "O 8.41 9.23 9.75", "O 8.41 3.96 9.73", "O 3.28 9.22 9.70", "O 7.94 6.59 9.51", "O 7.94 1.31 9.48", "O 2.76 1.32 9.47", "O 2.80 6.62 9.32", "O 6.04 8.77 8.95", "O 0.91 3.62 8.93", "O 0.90 8.80 8.92", "O 6.12 3.31 8.72", "Zr 9.48 2.41 8.51", "Zr 9.52 7.60 8.50", "Zr 4.36 2.32 8.46", "Zr 4.33 7.68 8.43", "Zr 7.22 4.98 8.18", "Zr 2.18 5.01 8.11", "Zr 7.27 10.23 8.11", "Zr 2.10 10.24 8.11", "O 5.55 6.16 7.81", "O 0.47 0.99 7.69", "O 5.56 0.86 7.68", "O 0.50 6.21 7.68"]}, "run_times": ["r²SCAN+rVV10 relaxation of the starting surface in our DFT code, with other functionals' single points, 2 runs (96 atoms): 742 to 1,550 s each on 16 vCPUs (Intel Xeon).", "r²SCAN+rVV10 relaxations of a gas in our DFT code, with other functionals' single points, 5 runs (2 to 5 atoms): 143 to 1,851 s each on 8 vCPUs (AMD EPYC, Intel Xeon).", "r²SCAN+rVV10 relaxations with the treatment undone, in our DFT code (96 atoms): 419 s on 16 vCPUs (Intel Xeon).", "HSE06 single points in our DFT code, from r²SCAN+rVV10's states (96 atoms): 938 s on 32 vCPUs (Intel Xeon).", "basin hopping on the learned potentials PET-MAD-XS and PET-MAD-S (1.6), 4 runs (105 atoms): 2,996 to 5,067 s each on 16 vCPUs (AMD EPYC).", "random changes to structures, with no calculation: 7 s on 4 vCPUs (AMD EPYC).", "relaxations with a learned potential, and not DFT, 3 runs (105 atoms): 2 to 19 s each on one shared H100.", "r²SCAN+rVV10 relaxations of a coverage's candidates in our DFT code, with other functionals' single points (105 atoms): 3,407 s on 16 vCPUs (Intel Xeon).", "r²SCAN+rVV10 relaxations of the surfaces that products leave behind, in our DFT code, with other functionals' single points (100 atoms): 469 s on 16 vCPUs (AMD EPYC).", "HSE06 single points in our DFT code, from r²SCAN+rVV10's states (105 atoms): 63 s on one H100."]}